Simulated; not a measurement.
{"fragment": "AlHF2", "formula": "AlHF2", "face": "RuAl(110)", "about": "Part of a network of reactions for the thermal atomic layer deposition of RuAl on itself. The slab was cut from the crystal at rev-vdW-DF2's lattice (a = 2.993 Å), and is 6.3 Å thick, with its lowest 50% of atoms held and Al and Ru outermost. In rev-vdW-DF2 its surface energy is 42% above that of the lowest face that was tried, (100), at chemical potentials midway between those of the film's equilibria with its two neighbouring solids. In rev-vdW-DF2's tests of this slab with Cl, CO and an adatom, a finer k-mesh than the energies' moved an energy of adsorption by up to 0.007 eV (0.4%), a wider cell (where the site was the same) by 0.01 eV (0.6%), and more held layers by 0.05 eV (2.7%), where the percentages are of those energies' mean size. The clean slab has no moment in rev-vdW-DF2, but r²SCAN+rVV10 has a magnetic state that is 1 meV an atom lower, which isn't used.", "method": "Plane-wave PAW DFT. rev-vdW-DF2 made the structures and vibrations, from starts that learned potentials proposed, and r²SCAN+rVV10, optB88-vdW and RPBE are single points on those structures. optB88-vdW is close kin to rev-vdW-DF2, so their agreement shows little, and RPBE has no dispersion, so it binds large fragments too weakly. A star marks what is adsorbed. Each fragment is alone in its cell on a clean face, where a film that grows is crowded and rough. Energies are electronic, with no zero-point energy unless they say so. The slab is Al32Ru32, with its lowest 32 atoms held, in a cell of 1.01 nm² by 22.5 Å, with a dipole correction. Its k-mesh is 2×2 shifted for structures and 3×3 for energies, which are extrapolated from a Gaussian smearing of 0.2 eV. Each energy had a search for lower electronic states. rev-vdW-DF2's also tested for a magnet, and the other methods have spin only where it found one. Free molecules and solids were relaxed in rev-vdW-DF2 too, in cells and meshes of their own, and each method has one cutoff for them and the slab. Atoms count as bonded within 1.22 times the sum of their covalent radii plus 0.1 Å, and hollows of different stacking aren't told apart. Wavenumbers are with the slab held still, so by the reduced mass the stretch of a bond to one of its atoms is too low, by up to about half where that atom is much the lighter.", "search": "The learned potential PET-MAD relaxed 112 starts, which were made by docking it at random sites. It then tried 64 changes to the lowest. Another learned potential relaxed 144 more starts. DFT relaxed 4 of the proposed structures.", "known_errors": ["Against 9 binding energies of H, O and small molecules on Ru, Rh and Ir, derived from measurements, the mean absolute error was 0.33 eV (29% of the mean size) in rev-vdW-DF2, 0.49 (43%) in r²SCAN+rVV10, 0.33 (29%) in optB88-vdW and 0.29 (25%) in RPBE. In rev-vdW-DF2, all of them were too strong. RPBE's error is mostly that of NH₃ and two alkanes, which it binds too weakly or not at all. In rev-vdW-DF2, 7 differences between them of over 0.2 eV (0.61 on average) were 25% off, and 100% had the right sign. So rev-vdW-DF2 missed our pass mark (0.2 eV and 25%, with differences under 50% off and 85% right in sign). Trends between faces are barely tested. No measured case had a halogen, a precursor or a large ligand, or was on Mo or a compound.", "In all 26 whole reactions that were checked against tabulated enthalpies (of metal halides, carbonyls and RuO₄), all four methods put the way from the gaseous precursor to the film too far uphill, by a mean 1.6 to 1.9 eV a molecule (47% to 57% of the mean size). Their spread doesn't show this error, and how it's shared among the steps is unknown.", "A random 75 early fragments were searched again, about three times as hard and from another seed. In rev-vdW-DF2 that found a state over 0.1 eV lower (3% of a mean formation energy) in 6 of them, by at most 0.8 eV. The larger ones among them had had about 50 to 65 starts on PET-MAD, where later ones have 112."], "first_starts_that_became_something_else_on_PET-MAD": {"AlF2* + H*": 18, "AlHF* + F*": 2}, "adsorption_energy_eV": {"reaction": "AlHF2(g) → AlHF2*", "rev-vdW-DF2": -2.7, "r²SCAN+rVV10": -3.07, "optB88-vdW": -2.64, "RPBE": -2.09, "range": "0.98 eV, 37% of their mean size (0.43 eV without RPBE)", "signs": "agree"}, "formation_energy_eV": {"reaction": "Al(solid) + 2 HF(g) → AlHF2* + 0.5 H2(g)", "rev-vdW-DF2": -4.91, "r²SCAN+rVV10": -5.24, "optB88-vdW": -5.13, "RPBE": -4.17, "range": "1.07 eV, 22% of their mean size (0.33 eV without RPBE)", "signs": "agree"}, "desorption": {"about": "Whole, by detailed balance with an ideal gas, assuming that every collision sticks with no barrier, on 15 sites a nm². It may react sooner. The adsorbate's atoms vibrate harmonically on a rigid slab, with imaginary modes and those under 50 cm⁻¹ raised to that, which understates the entropy of what is loosely bound.", "°C": [200, 300, 400], "rev-vdW-DF2_zero_point_change_on_adsorbing_eV": 0.02, "free_energy_of_adsorption_at_10_Pa_eV": {"rev-vdW-DF2": [-1.43, -1.17, -0.92], "r²SCAN+rVV10": [-1.8, -1.55, -1.3], "optB88-vdW": [-1.37, -1.11, -0.86], "RPBE": [-0.82, -0.57, -0.31]}, "log10_rate_constant_per_s": {"rev-vdW-DF2": [-11.2, -6.4, -3.0], "r²SCAN+rVV10": [-15.2, -9.7, -5.8], "optB88-vdW": [-10.6, -5.8, -2.5], "RPBE": [-4.7, -1.0, 1.6], "range": [10.5, 8.7, 7.4], "range_without_RPBE": [4.6, 3.9, 3.3]}}, "in_rev-vdW-DF2": {"bonded": "Al to 2 Al and 2 Ru; F to 1 Al; H to 1 Ru", "bonds_to_the_slab_Å": {"Al1–Ru(s)": [2.48, 2.6], "Al1–Al(s)": [2.72, 3.03], "F2–Al(s)": [1.99], "H4–Ru(s)": [1.68]}, "own_bonds_Å": {"Al1–F2": 1.8, "Al1–F3": 1.66, "Al1–H4": 1.93}, "bader_charge_e": 0.03, "bader_charges_e": {"Al1": 2.21, "F2": -0.94, "F3": -0.87, "H4": -0.37}, "work_function_eV": {"clean": 4.91, "with_it": 5.58}, "d_band_centre_of_the_bonded_atoms_when_clean_eV": -0.83, "largest_move_of_a_slab_atom_Å": 0.14, "wavenumbers_cm-1": "82 84 128 177 189 210 300 332 518 750 822 1724", "structure_Å": "Al1 0.00 0.00 2.00; F2 1.39 -1.14 2.11; F3 -0.70 0.22 3.48; H4 1.05 1.59 1.68; Al(s) 1.59 -1.18 0.14; Al(s) -1.88 1.27 -0.01; Ru(s) 0.71 1.35 0.05; Ru(s) -1.07 -1.19 -0.04"}, "run_times": ["a search for a fragment's poses with the learned potential PET-MAD (68 atoms): 362 s on 16 vCPUs (AMD EPYC).", "relaxations with a learned potential, and not DFT (68 atoms): 26 s on one shared H100.", "rev-vdW-DF2 relaxation of a slab, 5 runs (64 to 68 atoms): 22 to 262 s each on 16 vCPUs (AMD EPYC, Intel Xeon).", "rev-vdW-DF2 single point on a slab, with a search for lower electronic states, 3 runs (64 to 68 atoms): 40 to 566 s each on 16 vCPUs (AMD EPYC, Intel Xeon).", "r²SCAN+rVV10 single point on a slab, with a search for lower electronic states, 2 runs (64 to 68 atoms): 60 to 453 s each on 16 vCPUs (AMD EPYC, Intel Xeon).", "optB88-vdW single point on a slab, with a search for lower electronic states, 2 runs (64 to 68 atoms): 61 to 65 s each on 16 vCPUs (Intel Xeon).", "RPBE single point on a slab, with a search for lower electronic states, 2 runs (64 to 68 atoms): 18 to 22 s each on 16 vCPUs (AMD EPYC, Intel Xeon).", "rev-vdW-DF2 force constants of an adsorbate by finite differences in the DFT code (68 atoms): 375 s on 16 vCPUs (Intel Xeon)."]}